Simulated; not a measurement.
{"formula": "SrNbO2N", "space_group": "Ima2", "property": "spontaneous polarisation and its reversal", "method": {"name": "r²SCAN, by the Berry phase along a path from a relaxed non-polar structure, at 0 K", "program": "The DFT code, with our own scripts for that structure, the path, the branch and the barrier", "known_error": "In our tests on 22 ferroelectric phases, the polarisation at 0 K was typically 28% from the one measured at finite temperature and usually too high, by half or more in all five with barriers under 5 meV per atom. At worst it was 6.6 times the measured one in SrBi₂Ta₂O₉ and 3.5 times in Sn₂P₂S₆, or 1.9 and 2.3 times other published values, which we took up only after seeing those misses. No measurement tests the barrier or the field."}, "notes": ["The polarisation is the change from the reference, a non-polar structure halfway to the reversed crystal, on the one branch that the Berry phase follows over 6 points of a path from there to the crystal, which are interpolated and not relaxed. It is the charge that this route carries, and one that moves other atoms, or turns whole molecules, can give another size or the opposite sign.", "The reference was relaxed with its symmetry held, and is given with its own axes, origin and order of sites.", "The shifts of the crystal's sites run from the reference to the crystal, and are measured from the mean of the O atoms.", "The reference is the top of the path. Another route could be easier.", "The ideal field comes from the path's steepest slope of the energy against the polarisation, with the whole crystal turning over at once. Real crystals switch at far lower fields, by moving the walls between domains, if they don't break down first.", "The search went on to far references, which take a large shear, or a shift of over 1.2 Å for some atom or 0.56 Å as a root mean square.", "References were sought only in the crystal's primitive cell. An antipolar order that needs a larger cell wasn't tried, and could lie far lower, even below the crystal."], "values": {"spontaneous_polarisation_μC_per_cm2": 29.0, "switching_barrier_upper_bound_meV_per_atom": 15.0, "polar_well_depth_upper_bound_meV_per_atom": 15.0, "ideal_switching_field_upper_bound_MV_per_cm": 9.7, "its_components_along_the_axes_μC_per_cm2": {"c": 29.0}, "quanta_between_branches_μC_per_cm2": {"c": 98.0}, "shifts_along_the_polarisation_Å": {"Sr": 0.28, "Nb": 0.25, "O1": -0.13, "O2": 0.13, "N": 0.34}, "reference_band_gap_eV": 0.48, "reference_energy_above_the_crystal_meV_per_atom": 15.0, "reference_structure": {"space_group": "Imma", "cell": {"a": 5.737, "b": 8.031, "c": 5.756}, "sites": [["Sr", "4a", 0, 0, 0], ["Nb", "4e", 0, 0.25, 0.5174], ["O", "4b", 0, 0, 0.5], ["O", "4c", 0.25, 0.25, 0.25], ["N", "4d", 0.25, 0.25, 0.75]]}}, "structure": {"cell": {"a": 5.705, "b": 5.731, "c": 8.059}, "sites": [["Sr", "4b", 0.25, 0.2464, 0], ["Nb", "4b", 0.25, 0.7353, 0.2469], ["O", "4a", 0, 0, 0.1993], ["O", "4b", 0.25, 0.6947, 0.9823], ["N", "4a", 0, 0, 0.7576]], "relaxed_in": "r²SCAN", "starting_structure": "a calculated one from the Open Quantum Materials Database"}, "ground_state": {"method": "r²SCAN", "program": "dft", "energy_above_hull_meV_per_atom": 10, "magnetic_order": "none"}, "notes_on_the_results": {"notes": ["The path has a gap at every point that was calculated.", "A far one, in space group Immm, lies 957 meV per atom above the crystal. It gives no polarisation, since it has no gap, or one under 0.15 eV, in r²SCAN (whose gaps are usually too narrow).", "A far one, in space group F222, lies 1292 meV per atom above the crystal. It gives no polarisation, since it has no gap, or one under 0.15 eV, in r²SCAN (whose gaps are usually too narrow).", "The remaining notes are on the crystal's structure and ground state.", "The crystal's relaxation began in space group C2 with 10 atoms in the primitive cell, and ended within 0.03 Å of the higher symmetry of space group Ima2.", "The crystal lies 10 meV per atom above another structure of this formula, one from OQMD in space group Ima2 too but with its atoms arranged differently.", "At its size, the gap in r²SCAN is typically 20 to 40% too narrow, by our tests, and can be under half the real one."]}, "run_times": {"this_property": ["r²SCAN relaxation, 2 runs (10 atoms, 5×5×5 k-mesh): 14 s (6 steps) and 33 s (9 steps) on 4 vCPUs (Intel Xeon).", "r²SCAN relaxation, 4 runs (10 atoms): from 11 s (5×5×5 k-mesh, 13 steps) to 19 s (640 k-points, 6 steps) on 16 vCPUs, summing to 59 s.", "r²SCAN single point, 2 runs (10 atoms): 14 s (300 k-points) and 33 s (588 k-points) on 4 vCPUs (Intel Xeon).", "r²SCAN single point with band energies (10 atoms, 192 k-points, bands at 176 k-points): 9 s on 16 vCPUs (AMD EPYC).", "r²SCAN single point with band energies (10 atoms, 192 k-points, bands at 4 k-points): 9 s on 4 vCPUs (Intel Xeon).", "r²SCAN single point with Berry-phase polarisation, 6 runs (10 atoms, 9×9×9 k-mesh): 31 to 43 s each on 4 vCPUs (Intel Xeon), summing to 4.0 min.", "The learned potential PET-OMat, screening of polarisation-switching paths (10 atoms, 2 paths): 10 s on 4 vCPUs (Intel Xeon).", "Together these used 42 vCPU-minutes."]}}